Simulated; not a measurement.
{"formula": "BaPdGe3", "space_group": "I4mm", "property": "optical response and colour of a metal", "method": {"name": "r²SCAN", "program": "dft", "known_error": "In our tests on 21 metals, its reflectance near 633 nm missed the measured one by 4 percentage points in the median, but by 19 to 28 in copper, TiN and AuAl₂, and in an earlier test by 38 in VN."}, "notes": ["The spectrum is that of independent particles, without local fields or spin–orbit coupling. The free electrons' damping isn't calculated, but taken as 0.1 eV. The transitions between bands are smeared by 0.1 eV, and their lifetimes, which would smooth peaks and dips, are left out.", "A reflectance is a flat surface's at normal incidence, and the colour is that of its mirror reflection in daylight. They and ε are means over polarisations. The film is free-standing and has that mean ε, and the sunlight is AM1.5G. The sphere is far smaller than the wavelength, and a value for a range is a mean over photon energy. The dip is the lowest clear local minimum from 390 to 750 nm, and its place is only rough.", "The lowest plasmon is taken as the first energy at which ε₁ rises through zero with an ε₂ under 2, or under 5 if that zero is sharp. The strongest peak of energy loss can lie far higher. Over 8 eV ε₁ often grazes zero, so the plasmon can be many eV wide, and another zero could have counted. Its energy hasn't been tested against measurement."], "structure": {"cell": {"a": 4.574, "c": 10.424}, "sites": [["Ba", "2a", 0, 0, 0], ["Pd", "2a", 0, 0, 0.353], ["Ge", "2a", 0, 0, 0.6038], ["Ge", "4b", 0, 0.5, 0.2467]], "relaxed_in": "r²SCAN", "starting_structure": "a calculated one from the Materials Project"}, "values": {"unscreened_plasma_energy_of_free_electrons_eV": 5.0, "least_unscreened_plasma_energy_over_polarisations_eV": 3.89, "polarisation_of_plasmon_and_onset": "across c", "lowest_plasmon_eV": 12.72, "interband_onset_eV": null, "reflectance_percent": {"450 nm": 53, "550 nm": 50, "633 nm": 49, "650 nm": 49}, "permittivity_at_633_nm": {"ε1": 2.2, "ε2": 15}, "dip_in_reflectance": {"wavelength_nm": 690, "reflectance_percent": 49}, "interband_ε2": {"0.5 eV": 59, "0.75 eV": 33, "1 eV": 32, "1.25 eV": 16, "1.5 eV": 14, "2 eV": 15, "3 eV": 14, "5 eV": 7.3}, "colour_CIELAB": {"L*": 76, "a*": 1, "b*": -3, "C*": 3}, "sunlight_absorbed_by_an_opaque_piece_percent": 42, "daylight_through_a_10_nm_film_percent": 27, "width_of_hyperbolic_range_eV": 0.0, "absorption_of_a_small_sphere_in_water_um2_per_um3": {"400 to 700 nm": 15, "700 to 1350 nm": 6.4}, "mean_interband_ε2_from_800_to_2500_nm": 28}, "ground_state": {"method": "r²SCAN", "program": "dft", "energy_above_hull_meV_per_atom": 0, "magnetic_order": "none"}, "notes_on_the_results": {"notes": ["The free electrons' plasma energy is 5.00 eV (5.5 across c and 3.9 along c). The plasmon is given for light polarised across c, where the crystal conducts best. With the transitions between bands, the lowest plasmon lies at 12.72 eV, where that polarisation's ε₁ rises through zero and ε₂, with the free electrons' part, is 0.86.", "Up to 8 eV, the mean ε₂ of the transitions between bands has a local peak of 17 at 2.5 eV. For light polarised across c, the ε₂ of the transitions between bands is already over 1 at 0.3 eV, the lowest energy that is looked at, so no onset is given. A clear window, in which it stays under 1 just above the plasmon, is looked for only where the plasmon lies under 5 eV.", "At 633 nm, by axis, ε is −2.4 + 17i across c and 11 + 13i along c. Depending on the polarisation, it reflects 54% across c and 41% along c, a contrast of 13 points.", "The absorption of a small sphere of it in water has no strong, clear peak between 0.5 and 5 eV, but rises to 72 μm² per μm³ by 5 eV. The sphere's plasmon needs ε₁ near −3.5 and a small ε₂.", "From 0.96 eV to 3.60 eV, ε₁ is negative for one polarisation and positive for another. But to count as hyperbolic it has to be larger in size than ε₂ in both, and no such range is 0.05 eV wide. Within that stretch it comes nearest at 1.32 eV, where ε is −19 + 16i across c and 7.9 + 14i along c."]}, "run_times": {"this_property": ["r²SCAN single point with independent-particle optics (5 atoms, 600 k-points, 42 empty bands): 12 min on 4 vCPUs (AMD EPYC)."]}}